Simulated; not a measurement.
{"formula": "CuMgPu2O8", "space_group": "Cmmm", "property": "altermagnetism and spin splitting", "method": {"name": "r²SCAN+U (U = 1 eV on Pu)", "program": "dft", "known_error": "Its classing of a given order agreed with a second analysis for all 137 antiferromagnets in our tests, so it is as sure as the calculated order and structure."}, "notes": ["These values belong to the calculated collinear order, which may well not be the real one, and another order would have others.", "In the calculated order, spins are parallel out to 3.49 Å, and opposed in half of the Cu–Pu pairs at 3.67 Å and in all of the Cu–Cu pairs at 4.57 Å. The real crystal's pattern can be another.", "The values leave out spin–orbit coupling.", "The remaining notes are on the crystal's structure and ground state.", "The moments on plutonium are the spins alone, without the orbital moment, which opposes the spin and is usually as large or larger. The real moments on plutonium, and their order, may be quite different, or they may vanish.", "r²SCAN+U can choose the wrong magnetic order, or give one to a crystal that really has none."], "caution": "The crystal's structure or ground state is in some doubt; see the notes after the results.", "values": {"is_altermagnet": false, "largest_spin_moment_within_a_sphere_μB": 1.95}, "structure": {"cell": {"a": 6.47, "b": 6.458, "c": 6.966}, "sites": [["Cu", "2a", 0, 0, 0], ["Mg", "2d", 0, 0, 0.5], ["Pu", "4l", 0, 0.5, 0.2507], ["O", "4i", 0, 0.2934, 0], ["O", "4j", 0, 0.3032, 0.5], ["O", "8o", 0.208, 0, 0.2528]], "relaxed_in": "r²SCAN+U (U = 1 eV on Pu)", "starting_structure": "a calculated one from the Alexandria database"}, "ground_state": {"method": "r²SCAN+U", "program": "dft", "energy_above_hull_meV_per_atom": 121, "magnetic_order": "antiferromagnetic"}, "notes_on_the_results": {"notes": ["It isn't an altermagnet, since a translation takes one spin's atoms to the other's, which makes the two spins' bands the same at every k-point. None of the orders that were searched is one.", "The remaining notes are on the crystal's structure and ground state.", "An order of the f orbitals strains the crystal by up to 0.9% and shifts atoms by up to 0.08 Å, which is averaged out in the structure that is given.", "The crystal has moments on Cu, which has no U, and in our tests on such compounds the gap in r²SCAN+U was typically a third of HSE06's."]}}